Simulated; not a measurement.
{"formula": "TaV2", "space_group": "P6_3/mmc", "property": "Bader charges", "method": {"name": "r²SCAN, with Bader's analysis of the density", "program": "our DFT code", "known_error": "In our tests on over 100 crystals, our DFT code's and VASP's mean charges of an element differed by 0.01 e in the median, and by about 0.3 e at most, in perchlorates, where our DFT code's match a calculation with all the electrons."}, "notes": ["Sites are numbered by element in the order of the structure's list, and are given only where an element's atoms differ by 0.05 e or more.", "A Bader charge is not an oxidation state: in a salt it's usually smaller, and in an alloy it also counts how the atoms share the space.", "Our own script averages the atoms' charges, and gives any maximum of the density on a bond between two like atoms of a non-metal or metalloid to those atoms.", "Electrons between the atoms, as in an electride, count as an atom's unless the density has a maximum there.", "The values leave out spin–orbit coupling."], "structure": {"cell": {"a": 5.067, "c": 8.046}, "sites": [["Ta", "4f", "1/3", "2/3", 0.0619], ["V", "2a", 0, 0, 0], ["V", "6h", 0.8302, 0.6604, 0.25]], "relaxed_in": "r²SCAN", "starting_structure": "a calculated one from the Open Quantum Materials Database"}, "values": {"mean_charges_e": {"Ta": 0.22, "V": -0.11}, "charges_of_unlike_sites_e": {"V1": -0.17, "V2": -0.09}, "mean_basin_volumes_Å3": {"Ta": 18.0, "V": 13.4}}, "ground_state": {"method": "r²SCAN", "program": "our DFT code", "energy_above_hull_meV_per_atom": 0, "magnetic_order": "none"}, "run_times": {"this_property": ["Our DFT code, r²SCAN single point with Bader charges (12 atoms, 600 k-points): 43 s on 4 vCPUs (AMD EPYC)."]}}